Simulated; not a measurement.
{"formula": "Li7Nb8O24", "space_group": "P1", "property": "refractive index and optical absorption", "method": {"name": "r²SCAN by independent particles, moved to HSE06's gap, without excitons, local fields, phonons or spin–orbit coupling", "program": "dft", "known_error": "We have no test on magnets, and in our tests on 54 other crystals with direct gaps over 1.2 eV, it missed the refractive index measured below the gap by 3% on average."}, "notes": ["The onsets share the error of HSE06's gap. We have no test on such magnets, and in our tests on 44 magnetic insulators of 3d metals HSE06 missed the measured gap by 0.7 eV on average.", "Coordinates of k are in the reciprocal axes of the conventional cell.", "The remaining notes are on the crystal's structure and ground state.", "Where the moments lie on non-metals, the gap in r²SCAN can be far narrower than a hybrid functional's.", "r²SCAN can choose the wrong magnetic order, or give one to a crystal that really has none."], "caution": "Some of these results are doubtful; see the notes after them.", "values": {"refractive_index_at_long_wavelengths": 2.2, "electronic_permittivity": 4.82, "refractive_index_at_589_nm": 2.34, "refractive_index_at_589_nm_by_polarisation": {"at 32° from c": 2.23, "at 12° from a": 2.29, "at 15° from b": 2.51}, "birefringence_at_long_wavelengths": 0.139, "birefringence_at_589_nm": 0.274, "abbe_number": null, "onset_of_direct_absorption_at_1_per_μm_eV": 2.27, "onset_above_band_gap_eV": 0.09, "onset_of_direct_absorption_at_10_per_μm_eV": 5.31, "direct_absorption_at_589_nm_per_μm": 0, "efficiency_of_an_ideal_solar_cell_0.5_μm_thick_by_direct_absorption_percent": 16.8}, "structure": {"cell": {"a": 5.182, "b": 8.871, "c": 9.72, "alpha": 72.71, "beta": 89.75, "gamma": 89.77}, "sites": [["Li", "1a", 0, 0, 0], ["Li", "1a", 0.0025, 0.2572, 0.2534], ["Li", "1a", 0.0182, 0.7565, 0.7623], ["Li", "1a", 0.494, 0.2551, 0.7418], ["Li", "1a", 0.4955, 0.509, 0.0083], ["Li", "1a", 0.492, 0.0109, 0.4985], ["Li", "1a", 0.4981, 0.758, 0.2464], ["Nb", "1a", 0.0118, 0.3603, 0.9247], ["Nb", "1a", 0.4991, 0.1205, 0.1725], ["Nb", "1a", 0.5008, 0.3725, 0.419], ["Nb", "1a", 0.5037, 0.8672, 0.9254], ["Nb", "1a", 0.5339, 0.6164, 0.683], ["Nb", "1a", 0.9968, 0.1168, 0.6722], ["Nb", "1a", 0.998, 0.6142, 0.1764], ["Nb", "1a", 0.9969, 0.8694, 0.4162], ["O", "1a", 0.1208, 0.4732, 0.076], ["O", "1a", 0.1263, 0.9638, 0.5792], ["O", "1a", 0.1758, 0.1699, 0.0747], ["O", "1a", 0.1801, 0.692, 0.5893], ["O", "1a", 0.1935, 0.7932, 0.0769], ["O", "1a", 0.2086, 0.2783, 0.5766], ["O", "1a", 0.306, 0.0428, 0.8288], ["O", "1a", 0.3178, 0.419, 0.8261], ["O", "1a", 0.3136, 0.5487, 0.3181], ["O", "1a", 0.3152, 0.9202, 0.3231], ["O", "1a", 0.3721, 0.2246, 0.326], ["O", "1a", 0.3806, 0.7201, 0.8332], ["O", "1a", 0.5893, 0.4773, 0.5776], ["O", "1a", 0.6241, 0.9756, 0.0783], ["O", "1a", 0.6828, 0.6706, 0.0783], ["O", "1a", 0.6877, 0.1706, 0.5733], ["O", "1a", 0.6863, 0.2977, 0.0717], ["O", "1a", 0.6862, 0.8002, 0.572], ["O", "1a", 0.8124, 0.548, 0.8251], ["O", "1a", 0.8041, 0.0505, 0.3234], ["O", "1a", 0.8144, 0.4172, 0.3208], ["O", "1a", 0.822, 0.9173, 0.8295], ["O", "1a", 0.8703, 0.729, 0.3239], ["O", "1a", 0.8744, 0.2254, 0.8241]], "relaxed_in": "r²SCAN", "starting_structure": "a calculated one from the Alexandria database"}, "ground_state": {"method": "r²SCAN", "program": "dft", "energy_above_hull_meV_per_atom": 42, "magnetic_order": "ferromagnetic", "kind_of_order_is_decided_in_this_method": false}, "notes_on_the_results": {"notes": ["Every transition is moved up by 1.18 eV, which makes the least direct gap 2.19 eV, as in HSE06. That is also its band gap, to within 0.02 eV. The calculated cell is nearly 4 copies of a smaller one, whose bands it folds together, so the least direct gap here may be an indirect gap of that smaller cell.", "The transition across r²SCAN's least direct gap, at the zone-boundary point k = (0, 0.5, 0) in this cell's folded zone, is weak: its Kane energy 2|p|²/m is 0.02 eV, as a mean over polarisations. No transition at that point up to 3.0 eV higher has a mean Kane energy of 1 eV.", "Some polarisation reaches 1 per μm at 2.21 eV, and at 2.34 eV all of them do, a spread of 0.13 eV. The first polarisation lies at 24° from b and the last at 51° from c, 81° apart.", "Up to 9 eV, the mean ε₂, smoothed by 0.1 eV, has peaks of 0.92 at 2.5 eV and 8.9 at 6.7 eV.", "The mean index rises by 0.0202 from 656 to 486 nm, for an Abbe number of 66.8, which doesn't count, since the crystal absorbs at or near those wavelengths.", "Sunlight (AM1.5G) offers 11.0 mA/cm² above the band gap of 2.18 eV, of which a film 500 nm thick on a mirror, with no reflection at its front, absorbs 9.8. With only the radiative loss of a perfect absorber with that gap, a film's efficiency would be 16.8%. That is as uncertain as the absorption near the edge.", "The shift exceeds the gap that it corrects, so the strength of the absorption near the edge is uncertain. Where that absorption is strong, the index is uncertain too, even at long wavelengths. In a magnet one shift for all transitions is crude, and those within an ion's own shell, which colour many such crystals, are missing.", "The remaining notes are on the crystal's structure and ground state.", "The magnetic order is undecided, since the lowest states are too close to rank with confidence."]}, "run_times": {"this_property": ["HSE06 single point with band energies (39 atoms, 16 k-points, bands at 2 k-points, spin-polarised): 2.6 min on 16 vCPUs (AMD EPYC).", "r²SCAN single point with independent-particle optics (39 atoms, 96 k-points, 275 bands, k·p interpolation between the k-points, spin-polarised): 4.6 min on 16 vCPUs (AMD EPYC).", "r²SCAN single point with independent-particle optics (39 atoms, 96 k-points, 1 k-point for the optics, 88 empty bands, spin-polarised): 3.3 min on 16 vCPUs (AMD EPYC).", "Together these used 2.8 vCPU-hours."]}}